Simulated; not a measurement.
{"formula": "Zn(BF4)2", "space_group": "C2/m", "property": "large polarons", "method": {"name": "r²SCAN+rVV10, by Fröhlich's model and Feynman's solution of it, from the band masses, the Born charges and the vibrations at Γ, with the response to a field in r²SCAN", "program": "dft", "known_error": "In our tests on six simple semiconductors and halides, the electrons' coupling lay within 20% of the value that follows from measurements in five (listed by Devreese, arXiv:cond-mat/0004497) and was half of it in CuCl (whose measured phonon we took from memory), and holes, edges of d or f bands and compounds of Pb, Bi or Po weren't tested."}, "notes": ["Masses are in electron masses, at the polar phonons' energy from each band edge, and α is the Fröhlich coupling. The model leaves out short-range forces, which can trap a carrier whatever its α.", "Here k is in the reciprocal vectors of the cell that is given.", "The remaining notes are on the crystal's structure and ground state.", "The gap of a halide in r²SCAN+rVV10 is typically 25 to 35% too narrow, by our tests."], "caution": "Some of these results are doubtful; see the notes after them.", "structure": {"cell": {"a": 9.294, "b": 5.84, "c": 4.668, "beta": 101.31}, "sites": [["Zn", "2a", 0, 0, 0], ["B", "4i", 0.1982, 0, 0.6658], ["F", "4i", 0.1616, 0, 0.3547], ["F", "4i", 0.3445, 0, 0.7566], ["F", "8j", 0.127, 0.1904, 0.7709]], "relaxed_in": "r²SCAN+rVV10", "starting_structure": "a calculated one from the Alexandria database"}, "values": {"electron_frohlich_coupling": null, "electron_polaron_binding_meV": null, "electron_polaron_mass_m_e": null, "hole_frohlich_coupling": null, "hole_polaron_binding_meV": null, "hole_polaron_mass_m_e": null, "mean_longitudinal_polar_phonon_meV": null}, "ground_state": {"method": "r²SCAN+rVV10", "program": "dft", "energy_above_hull_meV_per_atom": 42, "magnetic_order": "none"}, "notes_on_the_results": {"notes": ["A polar vibration is so soft that the coupling depends on small errors in the forces. The lowest polar one lies at 35 cm⁻¹, and its kinetic energy is 57% Zn and 38% F. Adding (2.5 meV)² to the square of each vibration's energy changes the coupling by more than our limit of 8%.", "ε∞ is 1.92 and ε₀ is 6.03, and 1/ε∞ − 1/ε₀, as a mean over directions, is 0.337. The longitudinal polar modes that screen most lie between 6 and 156 meV. One mean stands for them only roughly. Of all this, only ε∞ counts as a value.", "Electrons, at Γ: the conductivity mass is 0.80, and α uses ⟨√m⟩² = 0.80. Summed over the polar modes, α is 7.85, and with a mean phonon of 30 meV the length √(ħ/2mω) is 12.6 Å. The polaron is bound by 283 meV, and its mass is 20. The polaron's binding and mass are unsure, since so strongly coupled a carrier may well trap itself and hop, which a large polaron's model doesn't describe. None of these numbers for the electrons counts as a value, since they rest on that soft vibration.", "Holes, at Γ: the conductivity mass is 6.6, and α uses ⟨√m⟩² = 9.6. Summed over the polar modes, α is 28.10, and with a mean phonon of 29 meV the length √(ħ/2mω) is 3.7 Å. The polaron is bound by 2520 meV, and its mass is 290000. With the band's anisotropy, the coupling is taken to add to the polaron's mass as α = 38.79 would in a round band. By direction and band, the masses run from about 2.5 to 34 or more, so one mass stands for them only roughly. The polaron's binding and mass are unsure, since so strongly coupled a carrier may well trap itself and hop, which a large polaron's model doesn't describe. None of these numbers for the holes counts as a value, since they rest on that soft vibration, and since in r²SCAN+rVV10 another valley at the zone-boundary point k = (1, 0, −0.5), or a flat stretch of the band, lies within 0.05 eV of their edge, and the model leaves that out.", "The remaining notes are on the crystal's structure and ground state.", "The crystal lies 42 meV per atom above another structure of this formula, one from our own calculations in space group P-3."]}, "run_times": {"this_property": ["r²SCAN+rVV10 finite-difference Γ-point phonons with their ground state (11 atoms, 72 k-points): 26 s on 16 vCPUs (Intel Xeon).", "r²SCAN DFPT permittivity and Born charges with their ground state (11 atoms, 72 k-points, further k-points of its own for the field's response): 8 s on 16 vCPUs (Intel Xeon).", "r²SCAN+rVV10 single point with band energies (11 atoms, 72 k-points, bands at 105 k-points): 4 s on 16 vCPUs (Intel Xeon).", "r²SCAN+rVV10 single point with band energies, 3 runs (11 atoms, 72 k-points, bands at 5 k-points): 9 s each on 4 vCPUs (Intel Xeon), summing to 27 s.", "Together these used 12 vCPU-minutes."]}}